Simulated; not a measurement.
{"material": "amorphous Si₀.₆Y₀.₄O₁.₈ on monolayer MoSe₂", "family": "amorphous insulators on monolayer channels", "design": {"channel": "MoSe2", "host": "Si", "guest": "Y", "share": 0.4, "nitrogen": 0}, "what": "one periodic stack of amorphous Si₀.₆Y₀.₄O₁.₈ and monolayer MoSe₂, with two interfaces", "formula": "Mo12Y18H8O85Se24Si27", "method": "A stack is periodic, with one perfect trigonal prismatic sheet of 12 formula units between the two faces of a film of the insulator. The film was melted and quenched alone by the learned potential PET-MAD, with every mass set to 25 u, and four hydrogens on each face, which extra anions balance (two H₂O in an oxide). Restraints kept it within 21 Å, the anions apart, and each hydrogen on an anion near its face. That potential, with D3's dispersion, laid the sheet on the film and set the stack's height. Then r²SCAN+rVV10 relaxed its atoms for up to about eight steps at Γ, and r²SCAN at one other k-point lined up the sheet and the film's middle by the potentials at their atoms. The insulator's edges are medians over 6 cells of the glass alone, which PET-MAD quenched and r²SCAN relaxed. They are from PBE0 with 1/ε∞ of exact exchange, in one snapshot of PET-MAD's zero-point and 300 K vibrations. The sheet is cut from the 2H crystal, as r²SCAN+rVV10 relaxes that. Its edges are the free sheet's in HSE06, each moved as spin–orbit coupling moves r²SCAN's. The code is our DFT code, but for the crystal, the spin–orbit shifts and the glass's ε∞, which are VASP's.", "check_against_measurements": {"summary": "This method failed its check, against 20 barriers for holes by photoemission on MoS₂ and WS₂ of one or more layers. A change of insulator was 1.31 eV off (root mean square), where 0.5 was allowed and predicting no change gives 1.28. The values were 1.0 eV off, and the worst, one each of TiO₂ and ZnO, 2.5 eV. Three changes of channel on silica were 0.95 eV off, against 0.57. Six conduction edges by internal photoemission were from 0.4 eV too low to 1.4 eV too high. These figures are from before hydrogen was tethered to the anions in the melt. The channel's gap, which the barrier for electrons subtracts, is unchecked, as are the density, the permittivity and the bonds.", "properties": {}}, "caveats": ["The barriers rest on the dipoles of the film's faces, which the potential and the assumed amount of hydrogen set, and the standard errors leave that out. The potential feels no long-range field, and nothing keeps a film unpolarised. So a stack's barriers are for the film's middle, between faces whose own can differ by 2 eV. An insulator that is grown on a sheet may meet it quite differently, and its screening of the sheet's gap isn't included.", "A stack has a gap if r²SCAN gives it over 0.3 eV at its one k-point. The others are averaged in, and the mean is unsound if they are the majority.", "By our own rule, a cell is partly crystallised if its cations' strongest Bragg peak is over half a perfect crystal's. Glassy ones have 0.15 to 0.4 of it, and some lie between.", "The hybrid's gaps of these glasses can miss those of real films by about 2 eV either way. Silica's is 9.9 eV against a measured 8.9 (Afanas'ev and Stesmans, 2000).", "The quick quench leaves defects in some films, such as molecules of water, or silicon with under four anions."], "this_stack": {"electron_barrier_ev": 1.919, "hole_barrier_ev": 3.891, "r2scan_gap_at_one_k_point_ev": 2.0}, "mean_of_all_stacks": {"electron_barrier_ev": 2.46, "hole_barrier_ev": 3.351, "percent_with_a_gap": 100.0}, "partly_crystallised": false, "strongest_bragg_peak_of_the_cations": 0.171, "closest_pair_across_without_hydrogen": {"atoms": "Se–O", "angstrom": 3.05}, "hydrogens_on_no_anion": 0, "quench_ps": 13.8, "structure_from_learned_potential": {"lattice_angstrom": [[11.46, 0.0, 0.0], [-5.73, 9.924, 0.0], [0.0, 0.0, 25.201]], "sites_fractional": [["Mo", 0.1627, 0.6611, 0.0436], ["Se", 0.828, 0.3255, 0.9796], ["Se", 0.8298, 0.3287, 0.1108], ["Mo", 0.3306, 0.9959, 0.0439], ["Se", 0.9945, 0.6589, 0.9789], ["Se", 0.996, 0.6618, 0.1094], ["Mo", 0.1627, 0.1623, 0.0442], ["Se", 0.8306, 0.8293, 0.9774], ["Se", 0.8287, 0.8272, 0.109], ["Mo", 0.3298, 0.496, 0.0433], ["Se", 0.9964, 0.1623, 0.9784], ["Se", 0.9955, 0.161, 0.1098], ["Mo", 0.4966, 0.8281, 0.0434], ["Se", 0.1617, 0.4942, 0.9779], ["Se", 0.1637, 0.4959, 0.1095], ["Mo", 0.4962, 0.3279, 0.0436], ["Se", 0.1642, 0.997, 0.9789], ["Se", 0.1624, 0.9944, 0.1092], ["Mo", 0.6629, 0.6622, 0.0426], ["Se", 0.3291, 0.3281, 0.9782], ["Se", 0.33, 0.3305, 0.1089], ["Mo", 0.8294, 0.9945, 0.0439], ["Se", 0.4954, 0.6616, 0.9772], ["Se", 0.4968, 0.6618, 0.1087], ["Mo", 0.6628, 0.1608, 0.0455], ["Se", 0.3291, 0.8289, 0.9778], ["Se", 0.33, 0.8282, 0.1091], ["Mo", 0.8285, 0.4933, 0.0441], ["Se", 0.4985, 0.1618, 0.9792], ["Se", 0.4955, 0.162, 0.1104], ["Mo", 0.9956, 0.8281, 0.0436], ["Se", 0.6628, 0.4935, 0.9775], ["Se", 0.6622, 0.4961, 0.108], ["Mo", 0.9962, 0.3282, 0.0444], ["Se", 0.6633, 0.9961, 0.9786], ["Se", 0.6624, 0.9926, 0.1099], ["O", 0.0745, 0.8171, 0.8763], ["O", 0.2672, 0.0346, 0.4122], ["O", 0.1063, 0.7611, 0.6131], ["Y", 0.1485, 0.3358, 0.3622], ["O", 0.4346, 0.1406, 0.5998], ["Si", 0.9716, 0.3042, 0.7593], ["O", 0.8064, 0.9865, 0.6566], ["O", 0.0126, 0.9836, 0.2312], ["Y", 0.8164, 0.1047, 0.5856], ["Y", 0.2081, 0.1627, 0.7179], ["Y", 0.256, 0.9059, 0.8227], ["O", 0.8373, 0.945, 0.3104], ["O", 0.6258, 0.5718, 0.5605], ["O", 0.368, 0.3551, 0.5262], ["Si", 0.9914, 0.0309, 0.289], ["Si", 0.7584, 0.5376, 0.6826], ["O", 0.375, 0.0903, 0.8742], ["O", 0.094, 0.7158, 0.5131], ["Si", 0.8786, 0.017, 0.7153], ["O", 0.9138, 0.1949, 0.4887], ["O", 0.2983, 0.3791, 0.7501], ["O", 0.9377, 0.4634, 0.6112], ["O", 0.0717, 0.9704, 0.3336], ["Si", 0.8414, 0.1743, 0.4297], ["Si", 0.6688, 0.4028, 0.2752], ["Y", 0.0812, 0.6052, 0.4375], ["Y", 0.2174, 0.1308, 0.4936], ["O", 0.6972, 0.1704, 0.4378], ["Y", 0.5425, 0.8734, 0.7478], ["O", 0.9863, 0.9696, 0.4818], ["O", 0.8014, 0.7188, 0.4872], ["O", 0.4731, 0.0036, 0.3797], ["O", 0.1231, 0.1413, 0.4055], ["Si", 0.3636, 0.4292, 0.4729], ["Y", 0.0367, 0.8137, 0.6887], ["O", 0.5449, 0.3041, 0.8124], ["O", 0.9177, 0.4434, 0.8698], ["O", 0.4987, 0.741, 0.357], ["Y", 0.1697, 0.792, 0.2989], ["O", 0.9504, 0.6846, 0.3053], ["Y", 0.4663, 0.367, 0.6121], ["O", 0.2073, 0.7993, 0.3845], ["Si", 0.0696, 0.3233, 0.4977], ["Si", 0.3606, 0.426, 0.8099], ["O", 0.9631, 0.8328, 0.5676], ["O", 0.1112, 0.2439, 0.5428], ["Si", 0.4717, 0.8888, 0.6288], ["O", 0.3574, 0.4992, 0.3305], ["O", 0.7771, 0.711, 0.3747], ["O", 0.4554, 0.5799, 0.455], ["O", 0.5002, 0.7844, 0.6629], ["O", 0.43, 0.2319, 0.6882], ["O", 0.9971, 0.2614, 0.6244], ["O", 0.2996, 0.5089, 0.8401], ["O", 0.295, 0.1777, 0.2221], ["O", 0.3653, 0.8966, 0.4699], ["Si", 0.9811, 0.4803, 0.675], ["Si", 0.1013, 0.8253, 0.5568], ["O", 0.5661, 0.2689, 0.3912], ["O", 0.2298, 0.0003, 0.6725], ["O", 0.1958, 0.6753, 0.8332], ["O", 0.5228, 0.521, 0.8032], ["Y", 0.1612, 0.6153, 0.5795], ["O", 0.6574, 0.4681, 0.7304], ["O", 0.9118, 0.5671, 0.6979], ["O", 0.0573, 0.1877, 0.2996], ["Si", 0.3889, 0.1983, 0.8313], ["O", 0.8033, 0.5003, 0.5349], ["O", 0.1081, 0.4516, 0.7716], ["O", 0.7953, 0.6889, 0.6674], ["O", 0.2911, 0.101, 0.7835], ["O", 0.2102, 0.5624, 0.3815], ["Si", 0.3654, 0.1571, 0.275], ["Si", 0.2013, 0.0895, 0.3677], ["O", 0.3138, 0.0002, 0.2811], ["Y", 0.6634, 0.7392, 0.6229], ["O", 0.9894, 0.1804, 0.7345], ["O", 0.358, 0.6675, 0.7583], ["O", 0.9033, 0.5737, 0.4003], ["O", 0.6889, 0.4922, 0.3302], ["Si", 0.3894, 0.0894, 0.6606], ["O", 0.7016, 0.4285, 0.6317], ["Y", 0.9081, 0.9173, 0.4007], ["O", 0.4551, 0.9855, 0.6752], ["Si", 0.7148, 0.566, 0.5127], ["O", 0.9934, 0.9734, 0.7138], ["O", 0.5252, 0.2637, 0.2753], ["O", 0.4001, 0.3451, 0.4248], ["O", 0.2396, 0.4773, 0.5974], ["O", 0.7637, 0.5556, 0.8238], ["O", 0.3518, 0.8181, 0.5865], ["O", 0.7321, 0.2479, 0.5677], ["O", 0.2402, 0.2758, 0.6383], ["O", 0.199, 0.3627, 0.4569], ["O", 0.4739, 0.9568, 0.8072], ["O", 0.6629, 0.4934, 0.227], ["Si", 0.3372, 0.6326, 0.339], ["O", 0.5954, 0.9848, 0.5902], ["Si", 0.521, 0.3136, 0.445], ["Si", 0.608, 0.1552, 0.3841], ["O", 0.7918, 0.3735, 0.2698], ["O", 0.1411, 0.5666, 0.6712], ["Y", 0.9742, 0.6315, 0.8275], ["O", 0.6899, 0.15, 0.3336], ["O", 0.458, 0.1951, 0.4872], ["O", 0.3272, 0.2966, 0.8466], ["O", 0.7917, 0.0201, 0.4076], ["O", 0.0723, 0.4623, 0.5068], ["O", 0.3093, 0.2006, 0.3283], ["O", 0.0919, 0.7871, 0.7653], ["Y", 0.3246, 0.5338, 0.6869], ["O", 0.7512, 0.9447, 0.7551], ["O", 0.9576, 0.2978, 0.3974], ["Y", 0.6562, 0.9466, 0.3356], ["Si", 0.2377, 0.5809, 0.8026], ["Si", 0.8413, 0.6168, 0.352], ["O", 0.218, 0.9753, 0.5386], ["O", 0.6344, 0.4676, 0.4611], ["Y", 0.4627, 0.0332, 0.5356], ["Si", 0.8785, 0.859, 0.5229], ["O", 0.5013, 0.5465, 0.6533], ["O", 0.8795, 0.2487, 0.8107], ["Si", 0.1459, 0.3152, 0.6038], ["Si", 0.7879, 0.4001, 0.5838], ["Si", 0.6263, 0.4631, 0.7942], ["O", 0.2958, 0.701, 0.2925], ["Y", 0.5475, 0.5716, 0.3797], ["O", 0.9054, 0.3448, 0.7098], ["O", 0.7771, 0.8966, 0.5514], ["Si", 0.3297, 0.928, 0.4137], ["H", 0.7782, 0.2956, 0.2904], ["H", 0.7452, 0.5752, 0.2189], ["H", 0.0986, 0.047, 0.2152], ["H", 0.3285, 0.2676, 0.2085], ["H", 0.0348, 0.8663, 0.8911], ["H", 0.5259, 0.0383, 0.8275], ["H", 0.8951, 0.3231, 0.8373], ["H", 0.8235, 0.4091, 0.8772]]}, "structure_after_r2scan": {"lattice_angstrom": [[11.46, 0.0, 0.0], [-5.73, 9.924, 0.0], [0.0, 0.0, 25.201]], "sites_fractional": [["Mo", 0.1904, 0.6671, 0.0435], ["Se", 0.8561, 0.3313, 0.9784], ["Se", 0.8577, 0.3346, 0.1104], ["Mo", 0.3579, 0.0018, 0.0438], ["Se", 0.0231, 0.6653, 0.9777], ["Se", 0.0237, 0.667, 0.1095], ["Mo", 0.1901, 0.1676, 0.0441], ["Se", 0.8583, 0.8354, 0.977], ["Se", 0.856, 0.8323, 0.1089], ["Mo", 0.3571, 0.5017, 0.0432], ["Se", 0.0242, 0.1679, 0.9778], ["Se", 0.0234, 0.1672, 0.11], ["Mo", 0.5236, 0.8339, 0.0434], ["Se", 0.1893, 0.5002, 0.9773], ["Se", 0.1911, 0.5014, 0.1096], ["Mo", 0.5242, 0.3336, 0.0435], ["Se", 0.1917, 0.0026, 0.9783], ["Se", 0.1896, 0.9996, 0.1095], ["Mo", 0.6903, 0.6677, 0.0421], ["Se", 0.3569, 0.3338, 0.9778], ["Se", 0.3582, 0.336, 0.1088], ["Mo", 0.8574, 0.0008, 0.0438], ["Se", 0.5227, 0.6676, 0.9766], ["Se", 0.5247, 0.6676, 0.1089], ["Mo", 0.6904, 0.1672, 0.045], ["Se", 0.3568, 0.835, 0.9774], ["Se", 0.3571, 0.834, 0.1094], ["Mo", 0.8577, 0.4995, 0.0434], ["Se", 0.5258, 0.1676, 0.9781], ["Se", 0.5233, 0.168, 0.1105], ["Mo", 0.0237, 0.8334, 0.0434], ["Se", 0.6907, 0.4993, 0.9767], ["Se", 0.6917, 0.5022, 0.1076], ["Mo", 0.0238, 0.3339, 0.0441], ["Se", 0.6907, 0.0019, 0.9781], ["Se", 0.6901, 0.9991, 0.11], ["O", 0.0757, 0.8285, 0.8737], ["O", 0.2606, 0.0325, 0.4123], ["O", 0.0986, 0.7583, 0.6129], ["Y", 0.145, 0.336, 0.3627], ["O", 0.4236, 0.1475, 0.5969], ["Si", 0.9538, 0.296, 0.7593], ["O", 0.8006, 0.9837, 0.6575], ["O", 0.0083, 0.9844, 0.2312], ["Y", 0.807, 0.1033, 0.5871], ["Y", 0.2014, 0.1596, 0.719], ["Y", 0.2571, 0.9038, 0.8213], ["O", 0.8325, 0.9442, 0.3104], ["O", 0.6178, 0.5728, 0.5608], ["O", 0.3618, 0.3531, 0.5267], ["Si", 0.9868, 0.0305, 0.2891], ["Si", 0.7501, 0.5389, 0.6818], ["O", 0.3852, 0.0898, 0.8706], ["O", 0.0859, 0.7131, 0.513], ["Si", 0.8727, 0.0107, 0.716], ["O", 0.9072, 0.1933, 0.4893], ["O", 0.2859, 0.372, 0.7516], ["O", 0.9288, 0.4626, 0.6112], ["O", 0.0657, 0.9707, 0.334], ["Si", 0.8358, 0.1737, 0.43], ["Si", 0.6592, 0.4002, 0.2757], ["Y", 0.0748, 0.6036, 0.4375], ["Y", 0.2122, 0.129, 0.494], ["O", 0.6918, 0.17, 0.438], ["Y", 0.5404, 0.8381, 0.7574], ["O", 0.98, 0.9695, 0.4821], ["O", 0.7938, 0.7189, 0.4877], ["O", 0.4674, 0.0043, 0.3796], ["O", 0.1192, 0.1412, 0.4063], ["Si", 0.3574, 0.4279, 0.4737], ["Y", 0.0325, 0.8126, 0.6887], ["O", 0.5468, 0.3138, 0.8118], ["O", 0.893, 0.4392, 0.8639], ["O", 0.4953, 0.7423, 0.3581], ["Y", 0.1641, 0.7895, 0.2972], ["O", 0.946, 0.6861, 0.3063], ["Y", 0.4584, 0.3706, 0.6127], ["O", 0.2022, 0.7984, 0.3838], ["Si", 0.0632, 0.3211, 0.4979], ["Si", 0.3489, 0.4189, 0.8113], ["O", 0.9566, 0.8324, 0.5676], ["O", 0.105, 0.2418, 0.5432], ["Si", 0.4644, 0.8902, 0.6327], ["O", 0.3535, 0.5, 0.3322], ["O", 0.772, 0.711, 0.3753], ["O", 0.4491, 0.579, 0.456], ["O", 0.497, 0.7923, 0.6695], ["O", 0.4206, 0.2342, 0.6866], ["O", 0.9892, 0.2619, 0.624], ["O", 0.2804, 0.4937, 0.8423], ["O", 0.2957, 0.1834, 0.223], ["O", 0.3599, 0.8967, 0.4699], ["Si", 0.9702, 0.4769, 0.6752], ["Si", 0.0931, 0.8224, 0.5567], ["O", 0.5623, 0.2701, 0.3915], ["O", 0.2186, 0.0035, 0.6686], ["O", 0.182, 0.6663, 0.8344], ["O", 0.5103, 0.5226, 0.8027], ["Y", 0.1548, 0.6139, 0.5799], ["O", 0.6429, 0.4706, 0.7279], ["O", 0.9014, 0.5645, 0.6981], ["O", 0.0517, 0.1866, 0.3011], ["Si", 0.3927, 0.1984, 0.8295], ["O", 0.7946, 0.4994, 0.5348], ["O", 0.0906, 0.4408, 0.7729], ["O", 0.7883, 0.6903, 0.6659], ["O", 0.2943, 0.1005, 0.7816], ["O", 0.2064, 0.5624, 0.3829], ["Si", 0.3604, 0.1571, 0.2759], ["Si", 0.1961, 0.089, 0.3679], ["O", 0.305, 0.9993, 0.2824], ["Y", 0.6549, 0.7431, 0.6237], ["O", 0.9748, 0.1739, 0.7351], ["O", 0.34, 0.6487, 0.7604], ["O", 0.8962, 0.5722, 0.4006], ["O", 0.6839, 0.4934, 0.3298], ["Si", 0.379, 0.0927, 0.6576], ["O", 0.6933, 0.4287, 0.6313], ["Y", 0.9031, 0.9178, 0.4007], ["O", 0.4427, 0.9927, 0.6726], ["Si", 0.7067, 0.5662, 0.5132], ["O", 0.9905, 0.972, 0.7139], ["O", 0.5212, 0.2566, 0.2792], ["O", 0.3937, 0.3437, 0.4256], ["O", 0.2325, 0.4762, 0.5967], ["O", 0.7591, 0.5741, 0.8181], ["O", 0.3463, 0.8115, 0.5896], ["O", 0.7226, 0.2466, 0.568], ["O", 0.2324, 0.2808, 0.641], ["O", 0.1932, 0.361, 0.4575], ["O", 0.472, 0.9404, 0.8066], ["O", 0.6356, 0.479, 0.2273], ["Si", 0.3337, 0.6335, 0.3405], ["O", 0.5876, 0.9819, 0.5924], ["Si", 0.5151, 0.3127, 0.4452], ["Si", 0.6028, 0.1553, 0.3842], ["O", 0.7853, 0.3756, 0.2686], ["O", 0.1304, 0.5617, 0.6718], ["Y", 0.9663, 0.6389, 0.8286], ["O", 0.6866, 0.1503, 0.3342], ["O", 0.452, 0.1924, 0.4866], ["O", 0.3248, 0.2907, 0.8467], ["O", 0.7865, 0.0205, 0.4072], ["O", 0.0665, 0.4605, 0.507], ["O", 0.3035, 0.2013, 0.3289], ["O", 0.0903, 0.7859, 0.7644], ["Y", 0.3086, 0.5229, 0.688], ["O", 0.7505, 0.9281, 0.757], ["O", 0.9541, 0.2981, 0.3987], ["Y", 0.6517, 0.947, 0.3342], ["Si", 0.2191, 0.567, 0.8049], ["Si", 0.8357, 0.6169, 0.3522], ["O", 0.2112, 0.9717, 0.5386], ["O", 0.6268, 0.4677, 0.4616], ["Y", 0.4541, 0.0302, 0.5371], ["Si", 0.8719, 0.8595, 0.5233], ["O", 0.4918, 0.5516, 0.6541], ["O", 0.8567, 0.239, 0.8093], ["Si", 0.1381, 0.3145, 0.6038], ["Si", 0.7793, 0.3993, 0.5838], ["Si", 0.6196, 0.4713, 0.7922], ["O", 0.2919, 0.7002, 0.2936], ["Y", 0.5431, 0.5733, 0.381], ["O", 0.8926, 0.3395, 0.7088], ["O", 0.771, 0.8976, 0.5518], ["Si", 0.3239, 0.9267, 0.4134], ["H", 0.7746, 0.298, 0.2887], ["H", 0.7104, 0.559, 0.2129], ["H", 0.0929, 0.0472, 0.2142], ["H", 0.3389, 0.2697, 0.2052], ["H", 0.0451, 0.8832, 0.8908], ["H", 0.5247, 0.0233, 0.8261], ["H", 0.8695, 0.3153, 0.8346], ["H", 0.8001, 0.4037, 0.8739]]}, "definitions": "The barrier for holes is the channel's valence edge less the insulator's, and that for electrons is the insulator's conduction edge less the channel's. By our own rule, the glass's valence edge passes over one filled level for every 20 anions, which in oxides usually puts it 0.2 to 0.7 eV under the highest, and with nitrogen can put it further. Its conduction edge passes over up to as many empty levels that are spread over fewer than ten atoms.", "run_times": ["r²SCAN and HSE06 on the channel in our DFT code, 2 runs (3 to 12 atoms): 10 to 58 s each on 16 vCPUs (AMD EPYC).", "melt, quench and vibrations of the glass with PET-MAD, 6 runs (112 atoms): 1,840 to 2,457 s each on 4 vCPUs (AMD EPYC).", "r²SCAN relaxation of the glass in our DFT code, 6 runs (112 atoms): 93 to 392 s each on 16 vCPUs (AMD EPYC, Intel Xeon).", "levels of the glass in our DFT code, once with HSE06 and twice with dielectric-dependent PBE0, 6 runs (112 atoms): 180 to 493 s each on 16 vCPUs (AMD EPYC, Intel Xeon).", "melt and quench of the film with PET-MAD, 16 runs (138 atoms): 1,823 to 3,095 s each on 4 vCPUs (AMD EPYC).", "relaxation of the sheet on the film with PET-MAD and D3, 16 runs (174 atoms): 323 to 817 s each on 4 vCPUs (AMD EPYC, Intel Xeon).", "r²SCAN+rVV10 relaxation of the stack in our DFT code, 16 runs (174 atoms): 88 to 236 s each on 16 vCPUs (AMD EPYC, Intel Xeon)."]}